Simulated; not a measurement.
{"formula": "PaHfMoO6", "space_group": "P-31c", "property": "refractive index and optical absorption", "method": {"name": "r²SCAN+U by independent particles, moved to HSE06's gap, without excitons, local fields, phonons or spin–orbit coupling", "program": "our DFT code", "known_error": "We have no test on magnets, and in our tests on 54 other crystals with direct gaps over 1.2 eV, it missed the refractive index measured below the gap by 3% on average."}, "notes": ["In a magnet one shift for all transitions is crude, and those within an ion's own shell, which colour many such crystals, are missing. With Pa, spin–orbit coupling could lower the edge by anything from almost nothing to about 1.2 eV, and no value from this spectrum is corrected for that. If p, d or f levels of Pa form a band edge, spin–orbit coupling mixes them, which can brighten a weak or forbidden transition, though not one that parity forbids, and can shrink the spread between polarisations. r²SCAN+U misplaces the f levels of Pa, so the transitions from or to them are unreliable.", "Spin–orbit coupling, which is left out, may change the gap and this spectrum.", "The onsets share the error of HSE06's gap. In our one test on a magnet of a 4d or 5d metal HSE06's gap was about 2 eV wider than the measured one, and in 44 magnetic insulators of 3d metals it missed by 0.7 eV on average.", "Coordinates of k are in the reciprocal axes of the conventional cell.", "The remaining notes are on the crystal's structure and ground state.", "Few compounds of Pa have been made, so a missing competing phase is likelier than usual.", "In r²SCAN+U, our DFT code puts Mo₂O₃, of which our lists have no measured sample, 0.2 eV per Mo below a mixture of Mo and MoO₂, with the metal at its fitted energy. VASP, whose U acts on other orbitals, puts it 0.1 eV above. So the energy of a reaction in which trivalent Mo changes its valence is unsure by a few tenths of an eV per Mo, which can bear on the energy above the hull.", "The gap in r²SCAN+U may be too narrow, but a U on Mo or W can also open a gap in a crystal that is really a metal.", "r²SCAN+U can choose the wrong magnetic order, or give one to a crystal that really has none."], "caution": "Some of these results are doubtful; see the notes after them.", "values": {"refractive_index_at_long_wavelengths": 2.21, "electronic_permittivity": 4.87, "refractive_index_at_589_nm": 2.28, "refractive_index_at_589_nm_by_polarisation": {"across c": 2.35, "along c": 2.15}, "birefringence_at_long_wavelengths": 0.182, "birefringence_at_589_nm": 0.198, "abbe_number": 20, "onset_of_direct_absorption_at_1_per_μm_eV": 3.3, "onset_above_band_gap_eV": 0.23, "onset_of_direct_absorption_at_10_per_μm_eV": 3.83, "direct_absorption_at_589_nm_per_μm": 0, "efficiency_of_an_ideal_solar_cell_0.5_μm_thick_by_direct_absorption_percent": 2.5}, "structure": {"cell": {"a": 5.593, "c": 8.717}, "sites": [["Pa", "2c", "1/3", "2/3", 0.25], ["Hf", "2d", "2/3", "1/3", 0.25], ["Mo", "2b", 0, 0, 0], ["O", "12i", 0.0134, 0.3424, 0.6291]], "relaxed_in": "r²SCAN+U (U = 2.7 eV on Mo)", "starting_structure": "a calculated one from the Alexandria database"}, "ground_state": {"method": "r²SCAN+U", "program": "our DFT code", "energy_above_hull_meV_per_atom": 165, "magnetic_order": "antiferromagnetic"}, "notes_on_the_results": {"notes": ["Every transition is moved up by 0.46 eV, which makes the least direct gap 3.12 eV, as in HSE06. The band gap in HSE06 is 3.06 eV, and without phonons nothing is absorbed between the two.", "The transition across r²SCAN+U's least direct gap, at a point near k = (0.64, −0.28, 0.43), is weak: its Kane energy 2|p|²/m is 0.01 eV, as a mean over polarisations (0.02 across c and 0.00 along c). That is summed over the 2 transitions within about 0.03 eV of the lowest. No transition at that point up to 3.0 eV higher has a mean Kane energy of 1 eV.", "Some polarisation reaches 1 per μm at 3.18 eV, and at 3.37 eV all of them do, a spread of 0.18 eV. By axis, it is first reached at 3.37 eV across c and 3.18 eV along c.", "Up to 10 eV, the mean ε₂, smoothed by 0.1 eV, has peaks of 1.4 at 4.4 eV and 5.4 at 7.5 eV.", "Sunlight (AM1.5G) offers 1.5 mA/cm² above the band gap of 3.06 eV, of which a film 500 nm thick on a mirror, with no reflection at its front, absorbs 1.0 by direct transitions. With only the radiative loss of a perfect absorber with that gap, a film's efficiency would be 2.5%.", "HSE06 can hold up moments and open a false gap in a compound of a 4d or 5d metal that is really a metal, as many ruthenates and molybdates are."]}, "run_times": {"this_property": ["Our DFT code, HSE06 single point with band energies (18 atoms, 48 k-points, bands at 5 k-points, spin-polarised): 4.8 min on 16 vCPUs (Intel Xeon).", "Our DFT code, PBEsol+U single point (18 atoms, 12 k-points, spin-polarised): 12 s on 4 vCPUs (Intel Xeon).", "Our DFT code, HSE06 single point (18 atoms, 48 k-points, spin-polarised): 2.4 min on 16 vCPUs (Intel Xeon).", "Our DFT code, r²SCAN+U single point with independent-particle optics, 2 runs (18 atoms, 245 k-points, spin-polarised): 24 s (1 k-point for the optics, 72 empty bands) and 12 min (96 empty bands, k·p interpolation between the k-points) on 16 vCPUs (AMD EPYC).", "Together these used 5.3 vCPU-hours."]}}